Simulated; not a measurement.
{"formula": "SrPtGe", "space_group": "P2_13", "property": "Seebeck coefficient against doping and temperature", "of": {"carriers": "holes"}, "method": {"name": "Boltzmann equation at a constant relaxation time, on r²SCAN's bands with spin–orbit coupling", "program": "The DFT code and BoltzTraP2 26.3.1", "known_error": "In our tests on six undoped semimetals at 300 K, it had the wrong sign in four, and missed the measured coefficients by 9 to 177 μV/K. In later tests with the DFT code on ScAs and WSi₂, whose bands overlap by over 1 eV, it had the right signs, and missed their small coefficients by up to 7 μV/K. Our only test on a doped crystal whose bands overlap by over 0.1 eV in r²SCAN was Cu₃SbSe₄, which is really a semiconductor, and there it missed measured coefficients by up to 340 μV/K."}, "notes": ["Each mass is that of one parabolic band with as many holes and the same conductivity or Seebeck coefficient. Those are of the holes alone, and count the undoped crystal's own among them.", "While one sign of carrier conducts, the coefficient depends on how the relaxation time changes with energy, and not on its length. The second set of values has scattering in proportion to the density of states, which in doped crystals missed measurements by more, nearly always falling short, and sometimes had the wrong sign. Among undoped semimetals it had the measured sign in CoSi, NbP, NbAs, TaAs and ScAs, but on r²SCAN's bands not in Fe₂VAl.", "Doping only moves the Fermi level in the static crystal's bands, which is crude at 10²¹ per cm³. Phonon drag and polarons are left out, and whether the crystal can be so doped or so heated isn't calculated."], "caution": "Some of these results are doubtful; see the notes after them.", "structure": {"cell": {"a": 6.627}, "sites": [["Sr", "4a", 0.1176, 0.1176, 0.1176], ["Pt", "4a", 0.8336, 0.8336, 0.8336], ["Ge", "4a", 0.4156, 0.4156, 0.4156]], "relaxed_in": "r²SCAN", "starting_structure": "a calculated one from the Materials Project"}, "values": {"net_doping_per_cm3": [1e+18, 1e+19, 1e+20, 1e+21], "seebeck_coefficient_microvolt_per_K": {"300 K": [7, 7, 7, 7], "600 K": [14, 14, 14, 14], "900 K": [21, 21, 21, 21]}, "seebeck_coefficient_with_scattering_by_density_of_states_microvolt_per_K": {"300 K": [0, 0, 0, -3], "600 K": [1, 1, 0, -6], "900 K": [3, 3, 2, -7]}, "conductivity_over_relaxation_time_1e18_per_ohm_m_s": {"300 K": [140, 140, 140, 160], "600 K": [140, 140, 140, 160], "900 K": [140, 140, 140, 160]}, "undoped_seebeck_coefficient_microvolt_per_K": {"300 K": 7, "600 K": 14, "900 K": 21}, "undoped_seebeck_coefficient_with_scattering_by_density_of_states_microvolt_per_K": {"300 K": 0, "600 K": 1, "900 K": 3}, "undoped_conductivity_over_relaxation_time_1e18_per_ohm_m_s": {"300 K": 140, "600 K": 140, "900 K": 140}, "undoped_carriers_of_each_sign_per_cm3": {"300 K": 1.2e+21, "600 K": 1.2e+21, "900 K": 1.2e+21}, "fermi_level_below_the_valence_band_top_eV": {"300 K": [0.84, 0.84, 0.85, 0.96], "600 K": [0.83, 0.83, 0.85, 0.95], "900 K": [0.83, 0.83, 0.84, 0.95]}, "conductivity_mass_in_electron_masses": {"300 K": [0.37, 0.37, 0.38, 0.43], "600 K": [0.38, 0.38, 0.38, 0.43], "900 K": [0.39, 0.39, 0.4, 0.45]}, "seebeck_mass_in_electron_masses": {"300 K": [0.72, 0.72, 0.73, 0.82], "600 K": [0.73, 0.73, 0.74, 0.82], "900 K": [0.74, 0.74, 0.75, 0.82]}, "highest_power_factor_over_relaxation_time_1e10_W_per_m_K2_s": {"300 K": 0.87, "600 K": 3.3, "900 K": 7.2}, "doping_at_that_power_factor_per_cm3": {"300 K": 1e+21, "600 K": 1e+21, "900 K": 1e+21}, "seebeck_coefficient_at_that_power_factor_microvolt_per_K": {"300 K": 7, "600 K": 14, "900 K": 21}, "overlap_of_these_bands_eV": 1.28}, "ground_state": {"method": "r²SCAN", "program": "dft", "energy_above_hull_meV_per_atom": 0, "magnetic_order": "none"}, "notes_on_the_results": {"notes": ["The undoped crystal's own electrons and holes change the coefficient by 10 μV/K or more up to 10²¹ per cm³ at 300 K, up to 10²¹ at 600 K and up to 10²¹ at 900 K, and the second set's often at heavier doping and lower temperature too. Those values hang on the overlap, and on giving electrons and holes the same relaxation time. HSE06 gives these bands no gap.", "The bands have an overlap of 1.28 eV, against an overlap of 1.13 eV without spin–orbit coupling. A narrow gap or an overlap can change much with the method, and these results with it.", "Within 0.3 eV of their top, the valence bands have maxima at R (one valley). Valleys with a barrier of under 15 meV between them count as one.", "BoltzTraP2 interpolated the bands from 563 k-points that symmetry leaves distinct, and misses further points in and around the overlap by about 4 meV.", "If the real crystal has a gap, even HSE06 may leave it too narrow or closed, since the structure was relaxed without one, which can move the bonds that set it.", "The undoped values hang on the overlap, and the coefficient above all on the assumption that electrons and holes have the same relaxation time.", "The highest power factor is sought among the dopings of 10¹⁷ to 10²¹ per cm³ that give the coefficient the carriers' own sign, and leave the Fermi level within 0.5 eV of the overlap. At 300, 600 and 900 K it is still rising at one of those limits. At 300, 600 and 900 K its coefficient is under 100 μV/K in size, so the carriers' own conduction of heat would leave a poor thermoelectric."]}, "run_times": {"this_property": ["r²SCAN+SOC single point with band energies, 6 runs (12 atoms, 250 k-points): from 33 s (bands at 15 k-points) to 2.3 min (bands at 123 k-points) on 16 vCPUs (AMD EPYC), summing to 10 min.", "BoltzTraP2, band interpolation and Boltzmann transport (12 atoms, 26 bands, 563 irreducible k-points): 10 s on 4 vCPUs (AMD EPYC).", "BoltzTraP2, band interpolation and search for valleys (12 atoms, 26 bands, 563 irreducible k-points): 7 s on 4 vCPUs (AMD EPYC).", "Together these used 2.7 vCPU-hours."]}}